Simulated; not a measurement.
{"material": "P4/mmm MnIr(110) on P6₃/mmc Pm(0001)", "family": "joints between two conductors", "design": {"substrate": "Pm", "film": "MnIr", "fit": 1}, "method": "Our DFT code. r²SCAN+rVV10 with PAW at 480 eV and a dipole correction, on two stoichiometric slabs that meet at one interface, in vacuum. Each slab is about 12 Å thick. The learned potential PET-MAD, with D3, thins the strained film, relaxes each slab's far face, and searches the placings of a few stored endings. It moves a magnetic metal, and some other magnets, only as a whole, and those thin as a usual metal does. For up to three pairs of endings, DFT then relaxes up to 6 Å on each side of the interface, with the rest of the film rigid, and the same atoms of each slab alone. The values are those of the pair with the highest work of separation less the cost of its two cuts, which is the potential's less what the bare slabs gain in DFT. The crystals were relaxed once beforehand in VASP's r²SCAN+rVV10, and PET-MAD ranked their faces.", "check_against_measurements": {"summary": "The works were compared with published values for 30 pairs. The 6 pairs of solid elements, whose values rest on estimated surface energies, were 0.27 J/m² off (root mean square), but the 24 of a metal on a carbide, nitride or boride, mostly measured as liquid drops and then raised by 28% (the median by which the solid metals' calculated surface energies exceed their liquids' measured surface tensions), were 1.3 J/m² too high on average, and their differences hardly beat predicting none (1.15 against 1.26 J/m²). The work functions of 41 faces, nearly all of elements, were 0.31 eV off, and 0.11 eV too low on average. Works between other compounds, and the distance, are unchecked. About a fifth of the library was added after this comparison: most of its magnets, ordered alloys and semimetals, every crystal of over 24 atoms, and those with Pr, Nd or a noble gas.", "properties": {"work of separation": {"bar": "missed, with an error in a change of 1.18 J/m², against a bar of 0.45 and 1.44 for predicting no change", "least_change_taken_as_resolved": "1.45 J/m²"}, "contact potential": {"bar": "missed, with an error in a change of 0.41 eV, against a bar of 0.30 and 0.82 for predicting no change", "least_change_taken_as_resolved": "0.45 eV"}}}, "no_result": "The electrons did not reach self-consistency.", "run_times": ["structure search with the learned potential PET-MAD and D3 (84 atoms): 162 s on 16 vCPUs (AMD EPYC).", "r²SCAN+rVV10 relaxation of a slab in our DFT code, 2 runs (84 atoms): 7,057 to 13,766 s each on 16 vCPUs (AMD EPYC, Intel Xeon).", "r²SCAN+rVV10 relaxation of a slab in our DFT code, 2 runs (24 to 84 atoms): 147 to 18,898 s each on 16 vCPUs (AMD EPYC, Intel Xeon).", "a step, with no result: 10,279 s on 60 vCPUs (AMD EPYC).", "r²SCAN+rVV10 relaxation of a slab in our DFT code (60 atoms): 118 s on 16 vCPUs (AMD EPYC).", "r²SCAN+rVV10 single point of a slab in our DFT code (24 atoms): 153 s on 16 vCPUs (Intel Xeon).", "r²SCAN+rVV10 single point of a slab in our DFT code (60 atoms): 250 s on 16 vCPUs (AMD EPYC)."]}